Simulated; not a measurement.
{"formula": "Rb3UPu2Te6", "space_group": "C2/m", "property": "a calculation that gave no result", "of": {"calculation": "an absorption spectrum", "settings": {"gap": "HSE06", "wavelength": 589, "thickness": 500}}, "method": {"name": "an absorption spectrum, for the crystal as relaxed in r²SCAN+rVV10", "program": "dft"}, "notes": ["The remaining notes are on the crystal's structure and ground state.", "A partly filled 5f shell has several states in r²SCAN, and a calculation can end in one that is up to 0.1 eV per atom above the lowest, with another gap and another ranking of the magnetic orders.", "The ground state's moments on uranium and plutonium are the spins alone, without the orbital moments that spin–orbit coupling brings. The real moments on uranium and plutonium, and their order, may be quite different, or they may vanish.", "r²SCAN+rVV10 can choose the wrong magnetic order, or give one to a crystal that really has none."], "caution": "The crystal's structure or ground state is in some doubt; see the notes after the results.", "structure": {"cell": {"a": 7.96, "b": 13.95, "c": 8.798, "beta": 107.84}, "sites": [["Rb", "2a", 0, 0, 0], ["Rb", "4g", 0, 0.3331, 0], ["U", "2d", 0, 0.5, 0.5], ["Pu", "4h", 0, 0.1667, 0.5], ["Te", "4i", 0.2339, 0, 0.7049], ["Te", "8j", 0.2347, 0.3337, 0.7048]], "relaxed_in": "r²SCAN+rVV10", "starting_structure": "a calculated one from the Alexandria database"}, "ground_state": {"method": "r²SCAN+rVV10", "program": "dft", "energy_above_hull_meV_per_atom": 1, "magnetic_order": "ferromagnetic", "kind_of_order_is_decided_in_this_method": false}, "notes_on_the_results": {"notes": ["The electrons settled in another state when the spectrum was calculated.", "The remaining notes are on the crystal's structure and ground state.", "The magnetic order is undecided, since the runs disagree on how the lowest states rank.", "The magnetic order is in doubt, since the runs that ranked the orders may have filled the orbitals differently.", "In r²SCAN+rVV10, a gap as narrow as this crystal's is often half the real one, or less."]}, "run_times": {"this_calculation": ["r²SCAN+rVV10 single point with independent-particle optics, with its SCF unconverged, 4 runs (12 atoms, 192 k-points, spin-polarised): from 7.0 min to 21 min (both of those: 1 k-point for the optics, 53 empty bands) on 16 vCPUs, summing to 54 min.", "r²SCAN+rVV10 single point with independent-particle optics, 2 runs (12 atoms, 192 k-points, spin-polarised): 38 min (114 empty bands, k·p interpolation between the k-points) and 41 min (1 k-point for the optics, 53 empty bands) on 32 vCPUs (Intel Xeon).", "Together these used 56 vCPU-hours."]}}